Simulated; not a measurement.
{"conductor": "Al3Sc (L12)", "boundary": "Σ5 (310)[001] symmetric tilt boundary", "disorientation_deg": 36.9, "guest": "Ru in place of Sc", "series": ["The resistance that guests add to the Σ5 (310)[001] symmetric tilt boundary of Al3Sc (L12)", "The resistance that Ru adds to conductors' grain boundaries"], "method": "Landauer transmission at zero bias between two semi-infinite perfect crystals, from plane-wave PAW DFT in our DFT code, in r²SCAN, PBEsol and LAK (the meta-GGA of Lebeda, Aschebrock and Kümmel), all on one structure. The junction's potential comes from a slab of 156 atoms, with about 15 Å or more of each crystal, k-points that span 38 Å or more, a Gaussian smearing of 0.1 eV and no search for lower electronic states. Each crystal's potential comes from a bulk run of its own. The plane waves fade out smoothly around 450 eV in r²SCAN, 360 eV in PBEsol and 570 eV in LAK. The conductance per area, G, is averaged over the electrons' energies at 300 K, with the atoms at rest, and is summed over 672 inequivalent k-points in r²SCAN, which the program refined. With G₁ and G₂ the perfect crystals' ballistic conductances, the specific resistance is 1/G − (1/G₁ + 1/G₂)/2, a formula that takes the arriving electrons' directions to be randomised. 1 fΩ m² is 10⁻¹⁵ Ω m². Those sizes and methods are of the cell with 1.89 guests per nm². The clean boundary has the same cutoffs, in its own repeat.", "structure_found_by": "The clean boundary is flat, ordered and at 0 K. 14,203 trials on interatomic potentials, ranked by the learned potential PET-MAD, proposed its forms, at the crystal's own composition. r²SCAN relaxed the best in a periodic bicrystal, whose boundaries are about 15 Å apart, and this is the lowest that ended soundly, or the simplest that ties with it. It was then set between two perfect crystals at r²SCAN's lattice, which were held at the offset of that bicrystal's grains, and r²SCAN relaxed the 21 Å between them again, in a slab with about 7 Å or more of each. At 0.95 guests per nm², a learned potential proposed the guest's sites, r²SCAN relaxed 6 of them, and the lowest sound one was taken. Each denser cell starts from that site in a smaller repeat, with no new search, so it needn't be the lowest form at its coverage, and whether it would form wasn't calculated. Every cell was relaxed as a bicrystal with guests at one of its two boundaries, whose grains could part and slide, and then between perfect crystals as the clean one was. The guests are an ordered array, and not a random one. The dilute guest had no moment over 0.1 μB, so no cell has spin.", "tests": "On 15 ordered grain boundaries in 11 conductors, 25 Å of each crystal in the slab changed the resistance by at most 0.5%. Relaxing a region about 10 Å thicker around each of those boundaries changed its resistance by at most 2%. As a second code, SIESTA with TBtrans repeated 200 of our smaller ordered boundaries in PBEsol, on the same structures and by the same formula. Of those, 95 had a guest, and 183 were drawn at random. It gave no result on 2 more. Our DFT code's whole resistance differed from SIESTA's by a median 1.3%, and by at most 20%. In seven null tests, in which the guest was the host's own atom in a shaken supercell, the resistance came within 1.5% of the clean boundary's, and our margin for a real change is twice that. Without the refined run, what the guests add in the main method moved by a median 0.2% of the clean boundary's resistance, and by at most 3%, in 51 cells of 19 cases. A null test at copper's coherent twin was then 3.6% off, so without that run the margin is 7% at a boundary that reflects under a tenth.", "lab_check": "We found no usable measurement of what a known amount of an impurity adds to a boundary's resistance. On elemental metals' clean boundaries this method missed its lab check, as in earlier studies, since real polycrystals resisted up to several times as much.", "the_dilute_site": {"about": "In r²SCAN, PBEsol and RPBE, on r²SCAN's structures, scaled to each method's lattice, at a fixed length and at 0 K. A negative energy favours the boundary over the guest's lowest such site in the bulk. In 20 tests, twice the area moved such an energy by about 0.04 eV on average (3 to 6% of the mean size), and by 0.2 eV at most. The lab check above isn't of these energies.", "sort": "in place of Sc", "distance_from_the_boundary's_plane_A": 0.45, "segregation_energy_eV": {"r²SCAN": -1.08, "PBEsol": -0.97, "RPBE": -0.95}}, "by_coverage": [{"guests_per_nm2": 0.95, "guests'_spacing_along_their_rows_and_between_those_A": [8.2, 12.9], "doubts": ["Some of these results are doubtful; see the notes after them."], "results": {"r²SCAN": {"specific_resistance_fOhm_m2": 2.09, "conductance_per_fOhm_m2": 0.262, "perfect_crystal's_ballistic_conductance_per_fOhm_m2": 0.579, "percent_of_channels_reflected": 54.8, "program's_estimate_of_the_k_sum's_error_in_the_conductance_percent": 0.8}, "PBEsol": {"specific_resistance_fOhm_m2": 2.05, "conductance_per_fOhm_m2": 0.2652, "perfect_crystal's_ballistic_conductance_per_fOhm_m2": 0.582, "percent_of_channels_reflected": 54.4, "program's_estimate_of_the_k_sum's_error_in_the_conductance_percent": 0.8}, "LAK": {"specific_resistance_fOhm_m2": 2.11, "conductance_per_fOhm_m2": 0.2607, "perfect_crystal's_ballistic_conductance_per_fOhm_m2": 0.578, "percent_of_channels_reflected": 54.9, "program's_estimate_of_the_k_sum's_error_in_the_conductance_percent": 0.7}}, "clean_boundary's_specific_resistance_fOhm_m2": {"r²SCAN": 1.79, "PBEsol": 1.76, "LAK": 1.81}, "added_resistance_fOhm_m2": {"r²SCAN": 0.3, "PBEsol": 0.29, "LAK": 0.3}, "added_as_percent_of_the_clean": {"r²SCAN": 17, "PBEsol": 17, "LAK": 16}, "agreement": "All 3 methods with a value have it raise the resistance, by 16% to 17%.", "in_r²SCAN": {"guest's_neighbours_within_1.25_times_its_shortest_bonds_A": {"Al": [2.41, 2.42, 2.52, 2.52, 2.56, 2.56, 2.61, 2.61], "Sc": [2.62]}, "widening_over_the_clean_boundary_A": -0.03, "grains'_slide_from_the_start_A": 0.05, "largest_change_in_a_distance_under_3.5_A_from_the_start_A": 0.03, "guest's_Bader_charge_e": "left out, as the program doubted its basins"}, "notes_on_the_results": {"doubts": ["In r²SCAN and PBEsol and LAK this cell or the clean one lacks the second, refined self-consistent run, so their difference is less sure."]}}, {"guests_per_nm2": 1.89, "guests'_spacing_along_their_rows_and_between_those_A": [4.1, 12.9], "doubts": ["Some of these results are doubtful; see the notes after them."], "results": {"r²SCAN": {"specific_resistance_fOhm_m2": 2.24, "conductance_per_fOhm_m2": 0.2519, "perfect_crystal's_ballistic_conductance_per_fOhm_m2": 0.579, "percent_of_channels_reflected": 56.5, "program's_estimate_of_the_k_sum's_error_in_the_conductance_percent": 0.7}, "PBEsol": {"specific_resistance_fOhm_m2": 2.2, "conductance_per_fOhm_m2": 0.2552, "perfect_crystal's_ballistic_conductance_per_fOhm_m2": 0.581, "percent_of_channels_reflected": 56.1, "program's_estimate_of_the_k_sum's_error_in_the_conductance_percent": 0.7}, "LAK": {"specific_resistance_fOhm_m2": 2.28, "conductance_per_fOhm_m2": 0.2493, "perfect_crystal's_ballistic_conductance_per_fOhm_m2": 0.577, "percent_of_channels_reflected": 56.8, "program's_estimate_of_the_k_sum's_error_in_the_conductance_percent": 0.7}}, "clean_boundary's_specific_resistance_fOhm_m2": {"r²SCAN": 1.79, "PBEsol": 1.76, "LAK": 1.81}, "added_resistance_fOhm_m2": {"r²SCAN": 0.45, "PBEsol": 0.44, "LAK": 0.47}, "added_as_percent_of_the_clean": {"r²SCAN": 25, "PBEsol": 25, "LAK": 26}, "agreement": "All 3 methods with a value have it raise the resistance, by 25% to 26%.", "in_r²SCAN": {"guest's_neighbours_within_1.25_times_its_shortest_bonds_A": {"Al": [2.41, 2.42, 2.47, 2.47, 2.63, 2.63, 2.68, 2.68], "Sc": [2.61]}, "widening_over_the_clean_boundary_A": -0.07, "grains'_slide_from_the_start_A": 0.16, "largest_change_in_a_distance_under_3.5_A_from_the_start_A": 0.22, "guest's_Bader_charge_e": "left out, as the program doubted its basins"}, "notes_on_the_results": {"doubts": ["In r²SCAN and PBEsol and LAK this cell or the clean one lacks the second, refined self-consistent run, so their difference is less sure."]}}], "the_boundary": {"about": "In r²SCAN, for the clean boundary in the periodic bicrystal. A bond joins unlike atoms within 3.61 Å. An atom is disturbed if its neighbours lie, as a root mean square, over a tenth of the shortest bond from their places in either grain.", "lattice_constants_A": [4.087, 4.087, 4.087], "energy_J_m2": 0.948, "excess_volume_A3_per_A2": 0.36, "repeat's_area_A2": 52.8, "the_boundary's_plane_is": "no mirror or glide plane", "disturbed_atoms_per_nm2": 36.0, "net_bonds_missing_per_nm2": 7.6, "shortest_distances_A": {"bicrystal": {"Al–Al": 2.54, "Al–Sc": 2.85, "Sc–Sc": 3.39}, "bulk": {"Al–Al": 2.89, "Al–Sc": 2.89, "Sc–Sc": 4.09}}}, "structure_at_1.89_guests_per_nm2": {"guest's_place_among_the_atoms_between_counted_from_0": 30, "repeat_in_the_plane_A": [[4.0866, 0.0, 0.0], [0.0, 12.923, 0.0]], "lower_crystal": {"fills_the_heights_below_A": 4.204, "vectors_A": [[4.0866, 0.0, 0.0], [0.0, 12.923, 0.0], [0.0, -3.8769, 1.2923]], "atoms_A": [["Sc", 3.065, 8.667, 7.112], ["Al", 5.108, 6.729, 7.758], ["Al", 5.108, 9.313, 9.05], ["Al", 3.065, 7.375, 9.697]]}, "atoms_between_A": [["Al", 3.065, 9.955, 4.543], ["Sc", 3.065, 3.512, 4.517], ["Al", 1.021, 8.024, 5.197], ["Al", 1.021, 1.567, 5.16], ["Al", 3.065, 6.096, 5.84], ["Sc", 3.065, 12.538, 5.83], ["Al", 1.021, 4.178, 6.463], ["Al", 1.021, 10.587, 6.492], ["Al", 3.065, 2.232, 7.071], ["Sc", 3.065, 8.653, 7.151], ["Al", 1.021, 0.269, 7.718], ["Al", 1.021, 6.758, 7.791], ["Sc", 3.065, 4.825, 8.429], ["Al", 3.065, 11.2, 8.476], ["Al", 1.021, 2.875, 9.037], ["Al", 1.021, 9.331, 9.207], ["Sc", 3.065, 0.954, 9.567], ["Al", 3.065, 7.476, 9.875], ["Al", 1.021, 11.895, 10.215], ["Al", 1.021, 5.477, 10.369], ["Al", 3.065, 3.413, 10.972], ["Al", 1.021, 1.471, 11.58], ["Al", 1.021, 8.01, 11.702], ["Al", 3.065, 12.464, 11.958], ["Sc", 3.065, 5.889, 12.4], ["Al", 1.021, 10.588, 12.573], ["Al", 1.021, 3.952, 12.638], ["Sc", 3.065, 2.156, 13.733], ["Sc", 3.065, 8.783, 13.911], ["Al", 1.021, 0.117, 14.058], ["Ru", 3.065, 11.384, 14.109], ["Al", 1.022, 6.77, 14.115], ["Al", 1.021, 4.323, 15.142], ["Al", 1.022, 10.624, 15.272], ["Al", 3.065, 6.307, 15.714], ["Al", 3.065, 0.033, 15.95], ["Al", 1.022, 8.206, 16.335], ["Sc", 1.021, 1.887, 16.52], ["Al", 3.065, 10.181, 16.883], ["Al", 3.065, 3.768, 16.987], ["Al", 1.022, 12.213, 17.734], ["Sc", 1.022, 5.677, 17.729], ["Al", 3.065, 7.639, 18.288], ["Al", 3.065, 1.2, 18.423], ["Sc", 1.022, 9.585, 18.929], ["Al", 1.022, 3.133, 19.039], ["Al", 3.065, 11.539, 19.618], ["Al", 3.065, 5.073, 19.661], ["Al", 1.022, 7.016, 20.286], ["Sc", 1.022, 0.545, 20.335], ["Al", 3.065, 8.948, 20.908], ["Al", 3.065, 2.488, 20.983], ["Al", 1.022, 10.877, 21.58], ["Sc", 1.022, 4.427, 21.602], ["Al", 3.065, 12.81, 22.253], ["Al", 3.065, 6.368, 22.224], ["Al", 1.022, 1.839, 22.908], ["Sc", 1.022, 8.306, 22.881], ["Al", 3.065, 3.78, 23.544], ["Al", 3.065, 10.237, 23.528], ["Al", 1.022, 5.714, 24.18], ["Sc", 1.022, 12.172, 24.187], ["Al", 3.065, 7.652, 24.824], ["Al", 3.065, 1.19, 24.831]], "upper_crystal": {"fills_the_heights_above_A": 25.159, "vectors_A": [[-4.0866, 0.0, 0.0], [0.0, -12.923, 0.0], [0.0, 3.8769, 1.2923]], "atoms_A": [["Sc", 1.022, 4.419, 21.606], ["Al", -1.022, 6.357, 22.252], ["Al", -1.022, 3.773, 23.544], ["Al", 1.022, 5.711, 24.19]]}}, "run_times": ["r²SCAN relaxation between two leads, in our DFT code (108 atoms): 12 s on one H200.", "r²SCAN relaxation of a bicrystal and its third vector, in our DFT code, 4 runs (88 to 176 atoms): 22 to 131 s each on 32 vCPUs (AMD EPYC, AMD EPYC 9755).", "r²SCAN relaxation between two leads, in our DFT code, 2 runs (108 to 216 atoms): 94 to 210 s each on 32 vCPUs (AMD EPYC 9755).", "r²SCAN transmission in our DFT code, 3 runs (156 to 312 atoms): 89 to 355 s each on one H100.", "PBEsol transmission in our DFT code, 3 runs (156 to 312 atoms): 62 to 275 s each on one H100.", "LAK transmission in our DFT code, 3 runs (156 to 312 atoms): 126 to 510 s each on one H100."]}